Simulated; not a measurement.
{"formula": "ZnHfF6", "space_group": "R-3", "property": "electric field gradients and quadrupole couplings", "method": {"name": "r²SCAN", "program": "dft", "known_error": "In our tests on 74 crystals, 83 quadrupole couplings of various elements lay typically 10% from the measured ones, and within 25% four times in five, though small ones can be far off."}, "notes": ["The gradients are for atoms at rest. Vzz is the tensor's principal value of largest size. A coupling is the size of eQVzz/h, for the isotope's tabulated quadrupole moment Q (Stone, IAEA, INDC(NDS)-0833, 2021).", "Spin–orbit coupling is left out, which can move the gradients at and beside Hf. In our tests it moved some heavy elements' by next to nothing, and Bi's in Bi₂Se₃ by over half.", "The remaining notes are on the crystal's structure and ground state.", "The gap of a halide in r²SCAN is typically 25 to 35% too narrow, by our tests."], "structure": {"cell": {"a": 5.357, "c": 13.991}, "sites": [["Zn", "3a", 0, 0, 0], ["Hf", "3b", 0, 0, 0.5], ["F", "18f", 0.0008, 0.3999, 0.2495]], "relaxed_in": "r²SCAN", "starting_structure": "a calculated one, made by putting other elements into a structure from the Materials Project or the Crystallography Open Database and relaxing it with the learned potential PET-OMat"}, "values": {"sites": {"Zn": {"Vzz_1e21_V_per_m2": -0.26, "asymmetry": 0.0, "Vzz_axis": "along c", "isotope": "67Zn", "quadrupole_coupling_size_MHz": 0.774, "highest_NQR_line_MHz": 0.232}, "Hf": {"Vzz_1e21_V_per_m2": -1.32, "asymmetry": 0.0, "isotope": "177Hf", "quadrupole_coupling_size_MHz": 108, "highest_NQR_line_MHz": 23.1}, "F": {"Vzz_1e21_V_per_m2": 7.45, "asymmetry": 0.14}}}, "ground_state": {"method": "r²SCAN", "program": "dft", "energy_above_hull_meV_per_atom": 10, "magnetic_order": "none"}, "run_times": {"this_property": ["r²SCAN single point with electric field gradients (8 atoms, 7×7×7 k-mesh): 8 s on 4 vCPUs (AMD EPYC)."]}}